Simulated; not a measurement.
{"formula": "PtIrSe4", "space_group": "P2/m", "property": "orbital make-up of the electronic states", "method": {"name": "r²SCAN+rVV10, with Löwdin's projections of the states", "program": "our DFT code", "known_error": "In our tests on 61 crystals, our DFT code and VASP agreed within 0.05 eV on a centre and 1 point on a share nine times in ten, but another choice of orbitals often changes a share by 10 to 60% of itself, and typically moves a centre by 0.1 eV, or by 0.3 for an early metal's d and 0.7 for a metal's p."}, "notes": ["Our DFT code projects the states on free atoms' orbitals, made orthogonal by Löwdin's method, and our own script averages over energy, so counts and shares are approximate.", "A shell's centre is the mean energy of the middle 80% of its filled states, over all its element's atoms, and its marks are the means around their 10% and 90% points. Its count includes its share of the bonds, so a formally empty shell has one too.", "Energies are from the Fermi level, and states are counted down to −12 eV, or −17 for Se 4p. A shell may have gaps between its marks, so its centre is a mean and needn't be a level. Weight in a distant band can pull a mark far out, and the centre too.", "Densities of states are of both spins, and are converged to about 5%, except beside narrow peaks and in dips. Those at the Fermi level are averaged over about 0.1 eV, so beside a steep edge they take in its tail.", "The rest of the states lies in shells that aren't named, such as most elements' outer s, or in no orbital, as between the atoms. Most metals' empty p shells aren't projected on, so their neighbours' counts and shares take in part of that weight.", "These states are calculated without spin–orbit coupling, which would split Ir 5d, Pt 5d and Se 4p."], "values": {"filled_shells": {"Pt 5d": {"electrons_per_atom": 8.5, "centre_eV": -3.94, "lower_mark_eV": -5.9, "upper_mark_eV": -1.8}, "Ir 5d": {"electrons_per_atom": 7.7, "centre_eV": -2.75, "lower_mark_eV": -5.4, "upper_mark_eV": -0.7}, "Se 4p": {"electrons_per_atom": 4.2, "centre_eV": -3.66, "lower_mark_eV": -6.3, "upper_mark_eV": -0.8}}, "states_at_the_fermi_level_per_eV_per_atom": 0.25, "mean_states_per_eV_per_atom_in_ranges_from_the_fermi_level": {"−1.5 to 0 eV": 0.72, "−0.3 to 0 eV": 0.3, "0 to 0.3 eV": 0.27, "0 to 1.5 eV": 0.23}, "shares_at_the_fermi_level_percent": {"Se 4p": 62, "Ir 5d": 26, "Pt 5d": 7, "the rest": 6}, "states_at_the_fermi_level_per_eV_per_atom_of_its_element": {"Pt 5d": 0.1, "Ir 5d": 0.39, "Se 4p": 0.23}}, "structure": {"cell": {"a": 5.039, "b": 3.72, "c": 6.437, "beta": 90.45}, "sites": [["Pt", "1a", 0, 0, 0], ["Ir", "1f", 0, 0.5, 0.5], ["Se", "2m", 0.2549, 0, 0.3407], ["Se", "2n", 0.2528, 0.5, 0.8311]], "relaxed_in": "r²SCAN+rVV10", "starting_structure": "a calculated one from the Alexandria database"}, "ground_state": {"method": "r²SCAN+rVV10", "program": "our DFT code", "energy_above_hull_meV_per_atom": 20, "magnetic_order": "none"}, "notes_on_the_results": {"notes": ["Within 1.5 eV of the Fermi level the density of states, per eV and atom and averaged over about 0.1 eV, is highest (0.95) at the lower end of that range. Within 1.5 eV of the Fermi level it is lowest (0.037) at +0.85 eV."]}, "run_times": {"this_property": ["Our DFT code, r²SCAN+rVV10 single point with density of states (6 atoms, 420 k-points, 2,340-point k-mesh for the density of states): 24 s on 16 vCPUs (AMD EPYC)."]}}